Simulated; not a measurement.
{"material": "amorphous Al₇₇Si₂₃ oxide", "nominal_atomic_percent": {"Al": 29.45, "O": 61.76, "Si": 8.8}, "how_its_cells_were_made": "The learned potential PET-MAD-S 1.6 cooled 6 melts of about 102 atoms (starting temperature 3600 to 4400 K) at 79 to 97 K/ps, with its pressure corrected to DFT's, to 45% of their starting temperature, and then to 300 K in a few ps. VASP, in r²SCAN+rVV10 without spin, then relaxed each glass's atoms and volume at 0 K. Springs kept the hot anions from pairing. So fast a quench leaves more disorder than a real glass has, and the composition may really crystallise or unmix.", "cell": "Number 5 of 6. One cell's values scatter about the glass's.", "atoms_in_the_cell": {"Al": 30, "O": 63, "Si": 9}, "structure": {"method": "A learned potential's quench, last relaxed in r²SCAN+rVV10 by our DFT code.", "cubic_cell_side_angstrom": 10.641, "positions_angstrom": {"Al": [[1.55, 5.73, 8.42], [1.98, 7.59, 5.6], [2.93, 9.42, 10.54], [7.41, 8.72, 3.6], [8.59, 8.97, 8.1], [6.56, 1.7, 8.95], [3.89, 5.05, 5.15], [10.5, 2.43, 2.24], [0.3, 10.31, 0.78], [8.34, 4.47, 1.38], [7.71, 1.13, 6.75], [0.8, 4.73, 5.61], [9.79, 0.93, 8.94], [5.5, 8.96, 9.56], [4.87, 7.74, 4.33], [1.19, 9.75, 8.15], [1.52, 6.62, 0.71], [10.48, 8.19, 2.75], [3.72, 4.46, 1.96], [4.6, 2.64, 6.9], [3.22, 3.44, 9.72], [5.67, 0.16, 0.87], [2.27, 9.3, 3.43], [8.88, 6.04, 4.16], [6.02, 5.75, 2.86], [1.78, 2.44, 7.68], [4.46, 7.74, 1.47], [3.65, 8.05, 7.61], [2.41, 2.62, 4.29], [0.61, 4.95, 2.58]], "O": [[2.09, 5.18, 1.61], [5.37, 1.52, 1.81], [10.51, 5.33, 4.21], [7.65, 2.87, 1.37], [9.42, 0.32, 10.57], [1.02, 9.57, 2.24], [1.24, 9.75, 9.96], [4.87, 9.28, 0.66], [4.53, 6.06, 1.91], [7.43, 9.95, 6.99], [6.27, 8.53, 5.14], [5.18, 7.26, 10.22], [9.59, 8.96, 1.22], [5.53, 4.0, 2.41], [7.01, 2.19, 3.78], [1.12, 8.06, 4.17], [7.73, 5.34, 0.03], [3.44, 6.42, 8.32], [2.47, 10.11, 4.93], [6.12, 1.8, 7.18], [0.52, 1.81, 8.67], [7.81, 5.37, 2.89], [3.8, 8.5, 3.12], [0.89, 1.41, 1.16], [3.6, 2.33, 8.36], [6.07, 5.6, 8.52], [8.95, 7.79, 3.7], [0.94, 6.52, 9.76], [1.77, 8.27, 7.27], [7.76, 9.02, 9.69], [4.71, 10.27, 6.42], [4.16, 4.79, 10.22], [8.44, 5.71, 5.78], [3.1, 2.93, 0.84], [8.23, 1.41, 8.4], [0.99, 3.24, 3.32], [1.47, 3.12, 5.96], [10.03, 9.99, 8.04], [3.18, 0.35, 0.62], [5.89, 0.29, 9.73], [3.62, 1.78, 5.61], [8.51, 4.74, 8.23], [2.16, 0.39, 7.28], [6.54, 3.29, 9.5], [8.78, 1.56, 5.53], [2.24, 5.8, 5.57], [7.23, 10.11, 1.41], [10.02, 4.04, 1.61], [6.2, 7.68, 2.8], [0.21, 6.68, 1.94], [8.96, 7.38, 7.7], [4.48, 4.25, 6.5], [3.7, 9.2, 8.97], [2.75, 7.89, 0.77], [5.17, 6.01, 4.44], [0.15, 5.52, 7.11], [3.76, 7.83, 5.8], [1.9, 4.04, 8.67], [9.47, 1.3, 2.96], [2.74, 1.35, 3.06], [7.73, 10.32, 4.07], [3.36, 4.04, 3.79], [5.62, 8.32, 7.78]], "Si": [[8.4, 9.7, 0.41], [9.1, 5.86, 7.23], [8.28, 1.18, 4.02], [3.24, 0.25, 6.04], [2.55, 1.52, 1.48], [6.4, 2.62, 2.33], [7.24, 4.73, 9.26], [5.99, 9.28, 6.53], [4.73, 5.99, 9.32]]}}, "density": {"method": "The volume that VASP's r²SCAN+rVV10 gave after the learned potential's quench.", "known_error": "It was 4% from the measured density (root mean square) in 45 oxide glasses and dense films.", "g_per_cm3": 2.85}, "thermal_conductivity": {"method": "Calculated by the harmonic theory of Allen and Feldman, in r²SCAN+rVV10 without spin, by our plane-wave PAW DFT code. That relaxed the cell's atoms again at its volume, to 0.003 eV/Å, and found its force constants by perturbation theory, at 500 eV and Γ. They were interpolated to 4×4×4 wavevectors, with the long-ranged forces of the Born charges. A mode's diffusivity sums its couplings to the others by the heat flux, and we gave that sum's delta function a Gaussian's standard deviation of 1.5 meV, which is four spacings of the lower half of the modes. The modes have Bose–Einstein statistics, and the structure is frozen at every temperature. Anharmonicity, the long free paths of sound waves, any electrons' heat and a film's interfaces are left out.", "known_error": "It usually reads low, and it failed its check on films. For about 55 bulk oxide glasses at room temperature, it gave a median 0.8 of the measured value, and 0.65 to 1.1 for eight in ten. About a quarter of those were measured as diffusivities, which we multiplied by our own heat capacities. For 19 oxide and nitride films the median was 0.8 too, but that range was 0.5 to 1.6, and it predicted the changes between one laboratory's films no better than assuming none. In–Zn and In–Ga–Zn oxides read 0.45 to 0.75, and no oxide of Hf or Zr could be checked. Other temperatures are nearly unchecked, and the cold values can be much lower still, as Si₃N₄'s was at 100 K.", "at_300_k_w_per_m_k": 1.23, "along_x_y_and_z_at_300_k_w_per_m_k": [1.22, 1.28, 1.2], "by_temperature_w_per_m_k": {"100 K": 0.498, "150 K": 0.768, "200 K": 0.972, "250 K": 1.12, "300 K": 1.23, "400 K": 1.38, "500 K": 1.47, "600 K": 1.52}}, "dielectric_response": {"method": "Perturbation theory in r²SCAN+rVV10 by our DFT code, on a shifted 2×2×2 mesh, with the ions' part from the harmonic modes at Γ. One soft mode can dominate that part in a cell.", "known_error": "These weren't themselves checked against measurements. In 356 oxide cells both constants were a median 2% above those of a method in VASP, whose static constant erred by about 25% against measured oxides. That one was 1.6 to 1.8 times too high for five of nine films with much La or Zr, and only 0.4 to 0.6 of the four highest measured constants, those of Nb₂O₅, SrTa₂O₆, LaLuO₃ and a bismuth borate.", "electronic_dielectric_constant": 2.6, "static_dielectric_constant": 8.18, "mean_born_charges_e": {"Al": 2.74, "O": -1.76, "Si": 3.16}}, "run_times": ["r²SCAN+rVV10 relaxation, perturbation theory with a field and Allen–Feldman sums in our DFT code (102 atoms): 447 s on 16 vCPUs (AMD EPYC)."]}